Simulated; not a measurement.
{"formula": "CuO", "space_group": "C2/m", "property": "magnetic ground state among collinear orders", "method": {"name": "r²SCAN", "program": "dft", "known_error": "On oxides and halides that come out as metals without a U in our tests, it told rightly whether a magnet has a net moment or is an antiferromagnet in 25 of 44, and gave moments to 32 of 38 that have no magnetic order. Its competing phases and elements may have used one too. Put on one zero, their energies agreed within 0.13 meV per atom in nine of ten, but about one magnetic run in fifty ended in another state."}, "notes": ["The moments are spins alone, and a site's is that within a sphere whose radius is about 0.4 of its atom's shortest bond.", "A label such as Cu1 counts that element's sites, in the structure's order.", "r²SCAN binds monovalent Cu in oxides too weakly against divalent Cu and the metal, by about 0.1 eV for each Cu atom in our test against measurement. So it makes Cu₂O unstable against CuO and Cu, though the real one is stable.", "Without a U, r²SCAN can turn an insulating oxide or halide with moments into a metal.", "r²SCAN can give a metal moments that are too large, or that the real one lacks, and can choose the wrong order."], "caution": "Some of these results are doubtful; see the notes after them.", "values": {"magnetic_order": "antiferromagnetic", "kind_of_order_is_decided_in_this_method": true, "net_moment_μB_per_formula_unit": 0.0, "site_moments_μB": {"Cu1": [0.55, -0.55], "Cu2": [0.55, -0.55], "O": [0.16, -0.16]}, "list_of_orders": [{"order": "the ground state's order (spins opposed in none of the Cu1–Cu1 pairs at 2.84 Å, all of the Cu1–Cu2 pairs at 2.93 Å, all of the Cu1–Cu1 pairs at 3.10 Å, all of the Cu2–Cu2 pairs at 3.10 Å and all of the Cu1–Cu2 pairs at 4.08 Å)", "energy_meV_per_magnetic_atom": -4.8}, {"order": "spins opposed in all of the Cu1–Cu1 pairs at 2.84 Å, none of the Cu1–Cu2 pairs at 2.93 Å, half of the Cu1–Cu1 pairs at 3.10 Å, half of the Cu2–Cu2 pairs at 3.10 Å and all of the Cu1–Cu2 pairs at 4.08 Å", "energy_meV_per_magnetic_atom": -0.6}, {"order": "spins opposed in none of the Cu1–Cu1 pairs at 2.84 Å, all of the Cu1–Cu2 pairs at 2.93 Å, none of the Cu1–Cu1 pairs at 3.10 Å, none of the Cu2–Cu2 pairs at 3.10 Å and all of the Cu1–Cu2 pairs at 4.08 Å", "energy_meV_per_magnetic_atom": 0}]}, "structure": {"cell": {"a": 5.512, "b": 2.846, "c": 5.547, "beta": 115.44}, "sites": [["Cu", "2a", 0, 0, 0], ["Cu", "2d", 0, 0.5, 0.5], ["O", "4i", 0.1647, 0, 0.7594]], "relaxed_in": "r²SCAN", "starting_structure": "a calculated one from the Alexandria database"}, "ground_state": {"method": "r²SCAN", "program": "dft", "energy_above_hull_meV_per_atom": 102}, "notes_on_the_results": {"notes": ["By their coarse meshes of k-points, the list's energies can be several meV off.", "The crystal lies 102 meV per atom above another structure of this formula, one from the Materials Project in space group C2/c. That structure was calculated in its measured magnetic order, which our search of orders doesn't reach.", "Spins are parallel out to 2.85 Å, and opposed in all of the Cu1–Cu2 pairs at 2.95 Å and in all of the Cu1–Cu1 pairs at 3.10 Å. The spins form alternating (100) layers, 2.5 Å apart. The pairs that O bridges at over 140° are Cu–O–Cu at 4.10 Å (154°), all opposed.", "This is the lowest state found from 12 collinear starts. The list's distances and energies, per Cu, are from rougher runs with fewer k-points, on the structure relaxed from parallel spins. With the two compared states relaxed and with the full k-points, this state lies 6.8 meV per Cu below the state that parallel spins led to. Some spins of a parallel start turned over by themselves, so there is no relaxed parallel state to compare with. The list leaves out further states, from +11.5 up."]}}